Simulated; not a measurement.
{"formula": "Li2CdSiS4", "space_group": "Pmn2_1", "property": "point defect", "of": {"defect": "Cd vacancy"}, "method": {"name": "HSE06 supercell at one k-point, with the atoms held where r²SCAN left them after a search in PBEsol, and corrected for its size", "program": "VASP 6.6.1, with our DFT code for the band gap and the permittivities, and pydefect 0.10.1 for the correction", "known_error": "This sort of defect wasn't checked systematically, but donors' levels deeper than 0.1 eV were 0.3 eV from measured ones on average, and anion vacancies' 0.5 eV; it binds localised holes less deeply than our study in r²SCAN, by up to 2 eV in the widest gaps."}, "notes": ["Charges from +4 to −2 were calculated, in a supercell of 64 atoms whose images lie 12.0 Å apart. There, at one mean-value k-point, away from Γ, VASP relaxed 45 defect structures with PBEsol, and then, with r²SCAN, the best at each charge that the defect held. A relaxation stops, often at its first step in the second functional, once it is predicted to gain under 4 meV more in the first or 8 meV in the second, and that gain is counted. One that runs out of steps may have up to 50 meV left. The size correction (after Kumagai and Oba) uses a static permittivity of 6.3 to 8.1 by axis.", "Only the nearest neighbours are listed, so longer bonds may be left out.", "The remaining notes are on the crystal's structure and ground state.", "The gap in r²SCAN is typically 20 to 30% too narrow, by our tests."], "caution": "Some of these results are doubtful; see the notes after them.", "structure": {"cell": {"a": 7.662, "b": 6.801, "c": 6.342}, "sites": [["Li", "4b", 0.2457, 0.1702, 0], ["Cd", "2a", 0, 0.3554, 0.4998], ["Si", "2a", 0, 0.6756, 1.0006], ["S", "2a", 0, 0.3761, 0.903], ["S", "2a", 0, 0.6947, 0.3361], ["S", "4b", 0.223, 0.8282, 0.8825]], "relaxed_in": "r²SCAN", "starting_structure": "a calculated one from the Open Quantum Materials Database"}, "values": {"host_band_gap_eV": 3.87, "stable_charges": null, "transition_levels": [{"charges": "+2/0", "above_valence_band_eV": null, "below_conduction_band_eV": null}, {"charges": "0/-2", "above_valence_band_eV": 1.68, "below_conduction_band_eV": 2.19}]}, "ground_state": {"method": "r²SCAN", "program": "our DFT code", "energy_above_hull_meV_per_atom": 0, "magnetic_order": "none"}, "notes_on_the_results": {"notes": ["VASP then ran HSE06 on five of the defect's structures and on the perfect cell, with the atoms held. Those are the states that were stable in r²SCAN or might become so, and the hybrid hasn't tested any other charge. The valence-band top is the perfect cell's highest level, moved by r²SCAN's step from its k-point to the true top, and the gap of 3.9 eV is HSE06's by our DFT code.", "As the Fermi level rises through the gap, the defect's charge seems to go from +2 to 0, then −2. (+2/0) isn't settled: at a charge of +1, no state was found that holds its electron, but with a calculated band mass of 0.31 free-electron masses that would be bound too tightly for a hydrogen-like model. Whatever that state's energy, the charges +2 and 0 cross 0.91 eV above the valence-band top and 2.95 eV below the conduction-band bottom. The charge of 0 may not be stable at all, since the state at a charge of +1 may lie lower. (0/−2) lies 1.68 eV above the valence-band top and 2.19 eV below the conduction-band bottom. It takes more than one electron at once (negative U), and there the charge −1 lies 0.28 eV higher.", "Counting from the valence-band top, the study from r²SCAN's energies, in the same gap, has (+2/0) unsettled at 0.86 eV; (0/−1) unsettled at 1.38 eV; (−1/−2) at 1.80 eV. That study's energy at a charge of −1 isn't plain r²SCAN's, whose self-interaction tends to spread a carrier. The trapped hole's energy is taken from its orbital, as calculated in the same structure without that carrier.", "At a charge of −2, its 4 nearest S (at first 2.53 to 2.57 Å away) move by under 0.05 Å on average. At a charge of 0, one S atom nearby moves 1.1 Å towards the site, and then has 1 S at 2.10 Å and 1 Si at 2.25 Å, while one other S atom moves 1.0 Å. At a charge of +2, one S atom nearby moves 2.8 Å, into the empty site, and then has 2 S at 2.06 Å.", "With self-interaction taken out, the study in r²SCAN traps a hole 1.80 eV from the valence-band top, at a charge of −1. Methods can differ by half an eV or more on such a carrier, even on one structure.", "At a charge of +4 at least one starting structure didn't settle, or rearranged the whole cell, and is left out. At a charge of 0 or above, the vacancy's holes can bond the anions around it in many ways. So further starting structures brought those anions together, or moved one towards the empty site. The most promising new structures, if any, were also relaxed in r²SCAN, and count where it finds them clearly lower. A still lower one isn't ruled out.", "The study in r²SCAN has these doubts, which the hybrid hasn't tested. With the Fermi level at the conduction-band bottom, Li on Cd's site and a distant vacancy of Li together cost 0.9 eV less, so there this vacancy may turn into such a pair.", "HSE06 often makes so wide a gap too narrow, by a few tenths of an eV or, in the widest, by over 2 eV, so levels may lie further from one edge or both than is given, and one just inside the true gap may be missed."]}, "run_times": {"this_property": ["Our DFT code, r²SCAN single point (16 atoms, 36 k-points): 9 s on 4 vCPUs (AMD EPYC 9R45).", "Our DFT code, HSE06 single point with band energies (16 atoms, 3×3×3 k-mesh, bands at 2 k-points): 56 s on 16 vCPUs (AMD EPYC).", "Our DFT code, r²SCAN single point with band energies (16 atoms, 64 k-points, bands at 4 k-points): 23 s on 4 vCPUs (AMD EPYC).", "Our DFT code, r²SCAN DFPT Γ-point phonons, permittivity and Born charges with their ground state (16 atoms, 36 k-points, further k-points of its own for the field's response): 6 s on one H100 GPU.", "pydefect, finite-size charge corrections, 54 runs: 1 to 5 s each on 4 vCPUs, summing to 2.3 min.", "Its runs, timed or not, include those on the perfect crystal, and the semilocal search for the defect's structures."]}}